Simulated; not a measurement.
{"formula": "PbSO4", "space_group": "Pnma", "property": "the electronic and static permittivities, Born charges and optical vibrations at Γ", "method": {"name": "the dielectric response, starting from the crystal as relaxed in HSE06", "program": "our DFT code", "run_in": "HSE06", "by_quantity": ["birefringence: HSE06, of the electrons alone, at long wavelengths; in size", "refractive index: HSE06, of the electrons alone, at long wavelengths"], "in_general": "Perturbation theory gives the electronic permittivity and, except in most magnets, the Born charges. Where it can't take the ground state's functional, another stands in. Harmonic vibrations give the ions' part. Against measurements, r²SCAN's electronic permittivity was typically 5% off (HSE06's 2%), at worst 31% high or 66% low, and the top frequency 3%. Across 120 crystals, r²SCAN's static permittivity was typically 4% off below 20, and 21% above. Our DFT code gives the electrons' response and force constants. A repeat uses VASP. Our own scripts take slopes where runs give only forces or Berry phases, impose symmetry and sum rules, find the modes, and apply Gonze and Lee's formulas.", "caveats": ["Our DFT code calculated the response to a field and the vibrations at Γ by perturbation theory in HSE06, for the relaxed crystal. The force constants come from a coarser k-mesh than usual, and are corrected by the change that r²SCAN shows between the two. The field's k-mesh was a little too coarse. So the response is corrected by two thirds of the change that r²SCAN shows from that mesh to a converged one, since HSE06's electronic permittivity changed by about that share in our tests."]}, "caution": "Some of these results are doubtful; see the notes after them.", "structure": {"cell": {"a": 8.544, "b": 5.494, "c": 7.076}, "sites": [["Pb", "4c", 0.2042, 0.25, 0.1765], ["S", "4c", 0.0657, 0.25, 0.6781], ["O", "4c", 0.1923, 0.25, 0.5359], ["O", "4c", 0.4102, 0.25, 0.907], ["O", "8d", 0.0839, 0.0299, 0.7984]], "relaxed_in": "HSE06", "starting_structure": "a measured one from the Crystallography Open Database"}, "values": {"electronic_permittivity": 3.26, "static_permittivity": null, "refractive_index": 1.806, "birefringence": 0.022, "lowest_optical_vibration_at_Γ_in_cm⁻¹": -25, "highest_vibration_at_Γ_without_the_longitudinal_shift_in_cm⁻¹": 1241, "highest_vibration_at_Γ_with_the_longitudinal_shift_in_cm⁻¹": 1251}, "notes_on_the_results": {"notes": ["Our DFT code calculated the response to a field and the vibrations at Γ by perturbation theory in HSE06, for the relaxed crystal. The force constants come from a coarser k-mesh than usual, and are corrected by the change that r²SCAN shows between the two. The field's k-mesh was a little too coarse. So the response is corrected by two thirds of the change that r²SCAN shows from that mesh to a converged one, since HSE06's electronic permittivity changed by about that share in our tests. Uncorrected, its mean is 3.25.", "Electronic permittivity ε∞, with the ions held: 3.29 along a, 3.29 along b and 3.21 along c, with a mean of 3.26. Well below the gap and above the vibrations, the mean gives a refractive index of 1.806, and the birefringence is 0.022.", "Born charges in e, as means over directions: Pb +3.36 (principal values +3.07, +3.15 and +3.86), S +3.88 (principal values +3.48, +3.78 and +4.39), O1 −1.76 (principal values −2.79, −1.36 and −1.12), O2 −1.68 (principal values −2.89, −1.16 and −0.99), O3 −1.90 (principal values −2.79, −1.59 and −1.32).", "The static permittivity is too unsure to count as a result. A vibration at Γ is imaginary, at 25i cm⁻¹, so in HSE06 the crystal would distort, unless zero-point motion or heat holds it. The ions' response holds only at a minimum. Moving the atoms along the vibration at 25i cm⁻¹ would lower the space group to P2_1/c. As calculated, the static permittivity would be 24.8 along a, 84.7 along b and 24.1 along c, with a mean of 44.5.", "Optical vibrations at Γ, without the longitudinal shift, run from 25i to 1241 cm⁻¹, and number 69. The lowest one's kinetic energy is 74% Pb and 26% O, and the highest one's 55% O and 45% S. With the field that a long polar wave brings, the highest frequency in any direction is 1251 cm⁻¹.", "By site, the lowest vibration's kinetic energy is 74% Pb, 12% O2 and 10% O3."], "on_the_method": {"caveats": ["The static permittivity is too unsure to count as a result. A vibration at Γ is imaginary, at 25i cm⁻¹, so in HSE06 the crystal would distort, unless zero-point motion or heat holds it."]}}, "run_times": {"this_calculation": ["Our DFT code, HSE06 DFPT Γ-point phonons with their ground state (24 atoms, 12 k-points): 25 min on 16 vCPUs (AMD EPYC).", "Our DFT code, r²SCAN DFPT Γ-point phonons with their ground state, 2 runs (24 atoms): 2.8 min (12 k-points) and 3.4 min (36 k-points) on 16 vCPUs.", "Our DFT code, HSE06 single point (24 atoms, 12 k-points): 32 s on 16 vCPUs (AMD EPYC).", "Our DFT code, HSE06 DFPT permittivity and Born charges with their ground state (24 atoms, 12 k-points): 16 min on 16 vCPUs (Intel Xeon).", "Our DFT code, r²SCAN DFPT permittivity and Born charges with their ground state, 2 runs (24 atoms): 37 s (12 k-points) and 84 s (36 k-points, 144-point k-mesh for the field's response in a reduced basis) on 16 vCPUs (AMD EPYC).", "Together these used 13 vCPU-hours."]}}